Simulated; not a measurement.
{"formula": "Rb4NpF10", "space_group": "I4/m", "property": "band gap", "method": {"name": "HSE06, without phonons or spin–orbit coupling", "program": "dft", "known_error": "We have no test on such magnets, and in our tests on four magnetic dioxides of actinides HSE06 missed the measured gap by 0.3 eV on average."}, "notes": ["Whether the gap is direct is judged in the zone of the magnetic cell, which is twice as large as the crystal's primitive cell and folds its bands.", "Spin–orbit coupling, which is left out, splits a partly filled f shell, and may change this gap markedly.", "The remaining notes are on the crystal's structure and ground state.", "A partly filled 5f shell has several states in r²SCAN, and a calculation can end in one that is up to 0.1 eV per atom above the lowest, with another gap and another ranking of the magnetic orders.", "The ground state's moments on neptunium are the spins alone, without the orbital moments that spin–orbit coupling brings. The real moments on neptunium, and their order, may be quite different, or they may vanish.", "r²SCAN puts the filled 5f levels of neptunium too high and the empty ones too low, so the real gap may be much wider than r²SCAN's, as it was by 1.5 to 2 eV in our tests of three dioxides.", "r²SCAN can choose the wrong magnetic order, or give one to a crystal that really has none."], "caution": "The crystal's structure or ground state is in some doubt; see the notes after the results.", "structure": {"cell": {"a": 9.738, "c": 6.409}, "sites": [["Rb", "8h", 0.1931, 0.4083, 0], ["Np", "2a", 0, 0, 0], ["F", "4d", 0, 0.5, 0.25], ["F", "16i", 0.0879, 0.1545, 0.1923]], "relaxed_in": "r²SCAN", "starting_structure": "a calculated one from the Alexandria database"}, "values": {"band_gap_eV": 1.15, "gap_type": "direct", "least_direct_gap_eV": 1.15, "band_gap_with_spin_orbit_eV": null}, "ground_state": {"method": "r²SCAN", "program": "dft", "energy_above_hull_meV_per_atom": 6, "band_gap_eV": 0.1, "band_gap_with_spin_orbit_eV": 0.08, "magnetic_order": "antiferromagnetic", "kind_of_order_is_decided_in_this_method": false}, "notes_on_the_results": {"notes": ["HSE06 with spin–orbit coupling isn't set up here for magnets. The change that the coupling makes in r²SCAN would leave a gap of 1.13 eV, but what it does to this partly filled shell there needn't hold in HSE06.", "The remaining notes are on the crystal's structure and ground state.", "The magnetic order is undecided, since the lowest states are too close to rank with confidence."]}, "run_times": {"this_property": ["HSE06 single point with band energies, 2 runs (30 atoms, 18 k-points, bands at 10 k-points, spin-polarised): 13 to 17 min each on 32 vCPUs.", "PBEsol+U single point, with its SCF unconverged (30 atoms, 6 k-points, spin-polarised): 62 s on 4 vCPUs (AMD EPYC).", "PBEsol+U single point, 2 runs (30 atoms, 6 k-points, spin-polarised): 46 to 55 s each on 4 vCPUs (AMD EPYC).", "PBEsol+U search for the lowest filling of the orbitals (30 atoms, 6 k-points, spin-polarised, light settings): 13 min on 4 vCPUs (AMD EPYC).", "Together these used 17 vCPU-hours."]}}